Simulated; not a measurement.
{"formula": "Ca3WO6", "space_group": "P2_1/c", "property": "a calculation that gave no result", "of": {"calculation": "a search for hops in a learned potential", "settings": {"ion": "Ca", "by": "interstitial"}}, "method": {"name": "a search for hops in a learned potential, for the crystal as relaxed in r²SCAN", "program": "UPET 0.3.1, and the DFT code"}, "notes": ["The remaining notes are on the crystal's structure and ground state.", "A real form can lie above another if it is made at high pressure or temperature. DFT can also misrank two forms, as r²SCAN puts rutile above anatase, and hcp Co above bcc.", "In a wide-gap oxide of Ti, V, Nb, Ta, Mo or W, the gap in r²SCAN is typically 0 to 15% below the measured edge of absorption, by our tests."], "caution": "The crystal's structure or ground state is in some doubt; see the notes after the results.", "structure": {"cell": {"a": 5.527, "b": 5.814, "c": 9.693, "beta": 124.47}, "sites": [["Ca", "2a", 0, 0, 0], ["Ca", "4e", 0.2265, 0.0586, 0.7431], ["W", "2d", 0.5, 0, 0.5], ["O", "4e", 0.1658, 0.1755, 0.4496], ["O", "4e", 0.2609, 0.7251, 0.4279], ["O", "4e", 0.3912, 0.0545, 0.2753]], "relaxed_in": "r²SCAN", "starting_structure": "a measured one from the Crystallography Open Database"}, "ground_state": {"method": "r²SCAN", "program": "dft", "energy_above_hull_meV_per_atom": 8, "magnetic_order": "none"}, "notes_on_the_results": {"notes": ["No barrier is given for interstitial Ca, since the search in the learned potential failed to reach the saddle of a hop that may decide the barrier, and a second search, in PET-OMat, gave no sound path either. So DFT had no sound path to calculate. The search ran in the learned potential PET-MAD, in a supercell of 80 atoms that repeats every 11.1 Å, with the crystal's lattice held. The interstitial and its saddles were then relaxed again in a cell of 320 atoms (16.0 Å), whose energies are given. The potential has no notion of charge. The interstitial can rest in several forms. Form A is a pair of Ca atoms 2.91 Å apart that share one Ca1 site. Form B, which is 0.53 eV higher, is at (0.68, 0.21, 0.30), with 5 O at 2.14 to 2.32 Å, 2 more O at 2.86 Å and 2 W at 3.03 to 3.08 Å. Energies are counted from the interstitial's lowest form. The interstitial's lowest hops are one from form A to form B, in which 3 atoms move together, by 3.70, 2.61 and 1.44 Å, with its saddle at 0.94 eV in the smaller cell; one from form A to form A, in which 4 atoms move, but not in step, by 2.61, 2.61, 1.44 and 1.44 Å, at 1.04 eV (0.78 in the smaller cell); one from form A to form B, in which 3 atoms move together, by 2.61, 1.75 and 1.44 Å, at 1.04 eV (0.75 in the smaller cell); one from form A to form A, in which 4 atoms move together, by 3.53, 2.61, 1.47 and 1.44 Å, at 1.19 eV (0.95 in the smaller cell); another from form A to form B, in which 3 atoms move together, by 3.70, 2.61 and 1.44 Å, at 1.19 eV (0.95 in the smaller cell). A saddle that is given only for the smaller cell couldn't be followed into the larger. Of 40 candidate hops, 22 were followed to a saddle, and 7 of those proved to be several hops in a row. As the potential relaxes them, without DFT, the hops that it followed to a saddle cross the crystal in the (1 0 −2) plane at 1.04 eV, which is at best an upper limit. That figure doesn't count as a value. Halfway along, and roughly relaxed by the potential in the smaller cell, one hop whose saddle wasn't reached lies at 0.46 eV. The search broke down there, so that is no result. Its band had its highest image at 4.94 eV when given up, which is no result either. The search was then repeated with PET-OMat as the potential. As the potential relaxes them, without DFT, the hops that it followed to a saddle cross the crystal in the (1 0 −2) plane at 1.07 eV, which is at best an upper limit. That figure doesn't count as a value. Halfway along, and roughly relaxed by the potential in the smaller cell, one hop whose saddle wasn't reached lies at 1.03 eV. The search broke down there, so that is no result. Every barrier, place, length and energy here, but the perfect crystal's, comes from structures that the learned potential relaxed and DFT didn't. Fixed settings of the search for hops, unless a run says otherwise: BFGS relaxes the defect's forms to 0.015 eV/Å or for 150 steps, whichever comes first. Each hop is first relaxed halfway along, in up to 5 of the roomiest ways past the atoms in between. Only hops that may bear on a barrier, and a few more, get a band, by one of those ways. Another way gets one only if its middle lies below that band's top, so a lower way can be missed. A band starts with 5 to 9 images between its ends, and has springs of 1 eV/Å² and the improved tangent. FIRE moves it to 0.3 eV/Å or for 25 steps, and then, with its top image climbing and looser limits for the others, to 0.04 eV/Å or for 80 steps. A band that passes a resting place is split there. A top image that hasn't settled is then moved on its own, by BFGS. A hop is given up if its ends relax to other places, if over 0.12 eV/Å is left on its top image, or if an atom jumps over 2.2 Å between images. In a larger cell BFGS relaxes each form and saddle to 0.01 eV/Å or for 110 steps, with a saddle kept from moving along its band. Any band still running 120 minutes into the search is stopped, and so is any relaxation at 180 minutes. Within one search, any second potential only recalculates the energies, with no atom moved, and its figures aren't given here.", "The remaining notes are on the crystal's structure and ground state.", "The crystal lies 8 meV per atom above another structure of this formula, one from the Materials Project in space group R-3."]}, "run_times": {"this_calculation": ["The learned potential PET-MAD, relaxations and nudged elastic bands for an interstitial's hops, then single points of the smaller cell in PET-OMat (81 atoms, at least 22 paths, minima and saddles relaxed again with 321 atoms): 2.1 h on 16 vCPUs (AMD EPYC).", "The learned potential PET-OMat, relaxations and nudged elastic bands for an interstitial's hops, then single points of the smaller cell in PET-MAD (81 atoms, at least 9 paths, minima and saddles relaxed again with 321 atoms): 30 min on 16 vCPUs (AMD EPYC).", "Together these used 42 vCPU-hours."]}}